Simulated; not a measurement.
{"formula": "Y4RuBi", "space_group": "C2/c", "property": "magnetic moments under pressure", "method": {"name": "r²SCAN, from cells of slightly less and more volume with the shape and atoms relaxed, at 0 K", "program": "dft", "known_error": "In our tests of r²SCAN on three strongly magnetic metals, the net moment's fall with pressure was within 12% of the measured one in two of them, but three times too small in YFe₂, and in 29 crystals whose d ln m/d ln V was 1 or more, another meta-GGA found no magnetic order in half, and typically differed by a factor of two in the rest."}, "notes": ["The values leave out spin–orbit coupling."], "caution": "The crystal's structure or ground state is in some doubt; see the notes after the results.", "values": {"log_moment_slope_with_log_volume": 3.35, "hydrostatic_bulk_modulus_GPa": 46.6}, "structure": {"cell": {"a": 9.063, "b": 13.478, "c": 6.239, "beta": 115.37}, "sites": [["Y", "8f", 0.109, 0.1689, 0.0698], ["Y", "8f", 0.2256, 0.4306, 0.3414], ["Ru", "4e", 0, 0.0002, 0.25], ["Bi", "4e", 0, 0.627, 0.25]], "relaxed_in": "r²SCAN", "starting_structure": "a calculated one from the Alexandria database"}, "ground_state": {"method": "r²SCAN", "program": "dft", "energy_above_hull_meV_per_atom": 50, "magnetic_order": "ferromagnetic", "kind_of_order_is_decided_in_this_method": false}, "notes_on_the_results": {"notes": ["With 2% less and more volume (steps of 0.02 in ln V), and the shape and atoms relaxed, in the same magnetic order, the pressure changes by +0.97 and −0.89 GPa, which is a bulk modulus of 46.6 GPa. Each 1% of volume changes a by 0.45%, b by 0.42% and c by 0.35%, and the angles too.", "The integral of the spin density's size, which is 0.17 μB per atom, changes by −7.58% when squeezed and by +5.82% when stretched, so d ln m/d ln V is 3.35. The net moment changes by −0.015 and −0.006 μB per formula unit.", "The remaining notes are on the crystal's structure and ground state.", "The magnetic order is undecided, since no order with opposed spins was tried. DFT often gives a metal weak moments that the real one lacks, so this one's may not be real."]}, "run_times": {"this_property": ["r²SCAN relaxation in a fixed cell, 10 runs (12 atoms, 288 k-points, spin-polarised): from 2.0 min (5 steps) to 12 min (6 steps) on 16 vCPUs, summing to 65 min."]}}